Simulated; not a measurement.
{"formula": "Fe3Pt", "space_group": "R-3m", "property": "plasma frequency and Fermi velocity", "method": {"name": "r²SCAN", "program": "The DFT code and BoltzTraP2 26.3.1", "known_error": "In our tests on 28 metals, its plasma frequencies missed the measured ones by 13% in the median and were mostly too high, most of all in the magnets Fe and FeSn, at 1.7 and 2.6 times the measured."}, "notes": ["BoltzTraP2 interpolated the bands from 462 irreducible k-points. The sums over the Fermi surface are at 300 K, without spin–orbit coupling. The plasma frequency is Drude's, unscreened. All electrons are taken to have one mean free path λ, which isn't calculated. Correlations that make electrons heavier are left out.", "These are the figures of the magnetic order that is given, and can change much with that order.", "The remaining notes are on the crystal's structure and ground state.", "r²SCAN puts the magnetic metals Cr, Fe and Co too low in energy beside many of their compounds, so one that has been made can seem unstable, most of all where that element is among its competing phases.", "r²SCAN can give a metal moments that are too large, or that the real one lacks, and can choose the wrong order."], "caution": "The crystal's structure or ground state is in some doubt; see the notes after the results.", "values": {"plasma_frequency_eV": 6.61, "rms_fermi_velocity_1e5_m_per_s": 6.59, "resistivity_times_mean_free_path_1e-16_ohm_m2": 8.92, "lowest_plasma_frequency_eV": 6.34, "highest_plasma_frequency_eV": 7.12, "resistivity_times_mean_free_path_along_best_axis_1e-16_ohm_m2": 6.61, "resistivity_times_mean_free_path_along_worst_axis_1e-16_ohm_m2": 10.8, "spin_polarisation_of_current_percent": 55}, "structure": {"cell": {"a": 8.319, "c": 2.617}, "sites": [["Fe", "9d", 0.5, 0, 0.5], ["Pt", "3b", 0, 0, 0.5]], "relaxed_in": "r²SCAN", "starting_structure": "a calculated one from the Alexandria database"}, "ground_state": {"method": "r²SCAN", "program": "dft", "energy_above_hull_meV_per_atom": 60, "magnetic_order": "ferromagnetic"}, "notes_on_the_results": {"notes": ["The plasma frequency is 6.34 eV in the ab plane and 7.12 along c, with a root mean square of 6.61.", "The resistivity times λ is 10.8 × 10⁻¹⁶ Ω m² in the ab plane and 6.61 along c, with a harmonic mean of 8.92.", "The mean plasma frequency is 5.81 eV for the majority spin and 3.15 eV for the minority spin, which add in squares. In these sums the two spins have 0.14 and 0.36 states per eV and atom, with root-mean-square velocities of 11.0 and 3.69 × 10⁵ m/s. With one relaxation time, the current's spin polarisation is 55%, in favour of the majority spin.", "The remaining notes are on the crystal's structure and ground state.", "The crystal lies 60 meV per atom above another structure of this formula, one from Alexandria in space group Pm-3n.", "Another structure of this formula, a measured one (COD 1523353) in space group Pm-3m, lies 8 meV per atom below the crystal."]}, "run_times": {"this_property": ["r²SCAN single point with band energies, 3 runs (4 atoms, 4,394 k-points, spin-polarised): from 11 s (bands at 170 k-points) to 20 s (bands at 462 k-points) on 16 vCPUs (Intel Xeon), summing to 43 s.", "BoltzTraP2, band interpolation and Boltzmann transport, 2 runs (4 atoms): 16 s (11 bands, 462 irreducible k-points) and 17 s (10 bands, 170 irreducible k-points) on 4 vCPUs (AMD EPYC).", "Together these used 14 vCPU-minutes."]}}